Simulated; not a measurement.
{"formula": "Mn(SO4)2", "space_group": "P-1", "property": "band gap and magnetic moments under pressure", "method": {"name": "r²SCAN+U+rVV10 (U = 1.7 eV on Mn), from cells of slightly less and more volume with the shape and atoms relaxed, at 0 K", "program": "dft", "known_error": "In our tests of r²SCAN on nine mostly stiff crystals without moments, the gap's dE/d ln V was on average 1.0 eV from the measured one and its dE/dP 7 meV per GPa, though a soft crystal's error per GPa can be many times that, and those tests say nothing of a magnet's slopes."}, "notes": ["Its molecules, chains or layers are only weakly bound to one another, so the modulus, and any slope per GPa, is rough.", "The remaining notes are on the crystal's structure and ground state.", "In our tests on oxides, the gap in r²SCAN with a U missed measured ones by 0.5 eV on average, and was about as often too wide as too narrow.", "r²SCAN+U+rVV10 can choose the wrong magnetic order, or give one to a crystal that really has none."], "caution": "Some of these results are doubtful; see the notes after them.", "structure": {"cell": {"a": 4.595, "b": 4.764, "c": 6.584, "alpha": 88.56, "beta": 83.46, "gamma": 63.99}, "sites": [["Mn", "1a", 0, 0, 0], ["S", "2i", 0.3954, 0.3433, 0.7666], ["O", "2i", 0.2334, 0.2355, 0.9416], ["O", "2i", 0.2417, 0.8437, 0.2307], ["O", "2i", 0.3032, 0.3214, 0.5722], ["O", "2i", 0.3252, 0.6722, 0.829]], "relaxed_in": "r²SCAN+U+rVV10 (U = 1.7 eV on Mn)", "starting_structure": "a calculated one from the Alexandria database"}, "values": {"gap_slope_with_pressure_meV_per_GPa": 16.9, "gap_slope_with_log_volume_eV": -0.47, "least_direct_gap_slope_with_log_volume_eV": -0.91, "log_moment_slope_with_log_volume": 0.17, "hydrostatic_bulk_modulus_GPa": 27.9}, "ground_state": {"method": "r²SCAN+U+rVV10", "program": "dft", "energy_above_hull_meV_per_atom": 24, "band_gap_eV": 1.59, "magnetic_order": "antiferromagnetic", "kind_of_order_is_decided_in_this_method": false}, "notes_on_the_results": {"notes": ["With 2% less and more volume (steps of 0.02 in ln V), and the shape and atoms relaxed, in the same magnetic order, the pressure changes by +0.63 and −0.49 GPa, which is a bulk modulus of 27.9 GPa. Each 1% of volume changes a by 0.11%, b by 0.08% and c by 0.86%, and the angles too.", "The r²SCAN+U+rVV10 gap changes by +10 meV when squeezed and by −9 meV when stretched, so dE/d ln V is −0.47 eV and dE/dP is 16.9 meV per GPa.", "The least direct gap changes by +20 meV when squeezed and by −17 meV when stretched, so its dE/d ln V is −0.91 eV and its dE/dP is 32.8 meV per GPa.", "The integral of the spin density's size, which is 0.32 μB per atom, changes by −0.35% when squeezed and by +0.32% when stretched, so d ln m/d ln V is 0.17.", "A slope of under 1 eV in the volume is within the method's error, so even its sign is unsure.", "The remaining notes are on the crystal's structure and ground state.", "The crystal's relaxation began in space group P-3m1 with 11 atoms in the primitive cell, and didn't keep that symmetry.", "The magnetic order is undecided, since the lowest states are too close to rank with confidence.", "The gap depends on the order: in r²SCAN+U+rVV10, though on other k-points, another state, with a net moment of 3.0 μB per formula unit, has a gap that is about 0.1 eV narrower."]}, "run_times": {"this_property": ["r²SCAN+U+rVV10 relaxation in a fixed cell, 9 runs (22 atoms, 192 k-points, spin-polarised): from 38 s (1 step) to 3.2 min (5 steps) on 16 vCPUs (Intel Xeon), summing to 16 min.", "r²SCAN+U+rVV10 single point with band energies, 3 runs (22 atoms, 192 k-points, spin-polarised): from 34 s to 43 s (both of those: bands at 70 k-points) on 16 vCPUs (Intel Xeon), summing to 1.9 min.", "Together these used 4.9 vCPU-hours."]}}